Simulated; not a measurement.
{"formula": "HoCoO3", "space_group": "Pnma", "property": "a U for most anions' p and metals' d shells, and the gap", "method": {"name": "ACBN0, starting from the crystal as relaxed in r²SCAN+U (U = 2.3 eV on Co)", "program": "Octopus 16.4; Quantum ESPRESSO 7.5", "run_in": "PBEsol+U by ACBN0", "as_run": ["Octopus calculated a U, less its J, for each shell below, from its own orbitals and occupations by ACBN0, self-consistently in PBEsol, without spin or spin–orbit coupling and with no atom moved."], "by_quantity": ["band gap: PBEsol with ACBN0's U's"], "in_general": "ACBN0 gives most anions' p shells and most metals' filled or filling d shells a U, from their Hartree–Fock energy, self-consistently in PBEsol without spin–orbit coupling. Its orbitals aren't orthogonalised, which can change gaps by 1 eV. A magnet starts from its ground state's order, and its orbitals' states aren't searched. On 67 crystals, four magnetic, our tests missed measured gaps by 0.5 eV on average, and by up to 2.4. Octopus calculates the U's and the bands, and Quantum ESPRESSO checks the gap with the same U's. Our own scripts read the gaps from them.", "caveats": ["Our PAW files hold the 4f electrons of Ho in the core, as those of a trivalent ion, so its 4f moments and levels are left out unless a method treats that shell by name."]}, "notes": ["Octopus calculated a U, less its J, for each shell below, from its own orbitals and occupations by ACBN0, self-consistently in PBEsol, without spin or spin–orbit coupling and with no atom moved.", "The band edges were sought on the k-mesh, and at the ground state's own edges and nearest valleys.", "The 4f electrons of Ho are held in the core, so their levels are left out of the gap.", "The pseudopotential of Ho was made with PBE."], "values": {"band_gap_by_ACBN0_in_eV": 1.37, "mean_U_of_the_most_electronegative_anion's_p_shell_by_ACBN0_in_eV": 6.5}, "structure": {"cell": {"a": 5.403, "b": 7.334, "c": 5.105}, "sites": [["Ho", "4c", 0.0714, 0.25, 0.4805], ["Co", "4a", 0, 0, 0], ["O", "4c", 0.4725, 0.25, 0.6], ["O", "8d", 0.1991, 0.5503, 0.6935]], "relaxed_in": "r²SCAN+U (U = 2.3 eV on Co)", "starting_structure": "a measured one from the Crystallography Open Database"}, "notes_on_the_results": {"notes": ["Hubbard U: Co 3d 3.30, O1 2p 6.59 and O2 2p 6.43 eV. No other shell gets one. A state counts towards a U by its share on that shell, so the U is smaller, often by half, where the shell's band mixes with another.", "Band gap: those U's give 1.37 eV (Quantum ESPRESSO, which checks it, gives 1.32 eV). It is direct. In plain PBEsol, on the same structure, the gap is 0.25 eV."]}, "run_times": {"this_calculation": ["Octopus, PBEsol ACBN0 self-consistent DFT+U ground state with a second run without U (20 atoms, 32 k-points, 30×32×44 real-space grid): 53 min on 16 vCPUs (Intel Xeon)."]}}